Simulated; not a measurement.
{"formula": "WMoRh2", "space_group": "Pmm2", "property": "Bader charges", "method": {"name": "r²SCAN, with Bader's analysis of the density", "program": "our DFT code", "known_error": "In our tests on over 100 crystals, our DFT code's and VASP's mean charges of an element differed by 0.01 e in the median, and by about 0.3 e at most, in perchlorates, where our DFT code's match a calculation with all the electrons."}, "notes": ["A Bader charge is not an oxidation state: in a salt it's usually smaller, and in an alloy it also counts how the atoms share the space.", "Our own script averages the atoms' charges, and gives any maximum of the density on a bond between two like atoms of a non-metal or metalloid to those atoms.", "Electrons between the atoms, as in an electride, count as an atom's unless the density has a maximum there.", "The values leave out spin–orbit coupling."], "values": {"mean_charges_e": {"W": 0.69, "Mo": 0.68, "Rh": -0.68}, "mean_basin_volumes_Å3": {"W": 14.1, "Mo": 13.3, "Rh": 15.4}}, "structure": {"cell": {"a": 2.739, "b": 4.417, "c": 4.809}, "sites": [["W", "1a", 0, 0, 0], ["Mo", "1b", 0, 0.5, 0.3437], ["Rh", "1c", 0.5, 0, 0.4967], ["Rh", "1d", 0.5, 0.5, 0.8449]], "relaxed_in": "r²SCAN", "starting_structure": "a calculated one from the Open Quantum Materials Database"}, "ground_state": {"method": "r²SCAN", "program": "our DFT code", "energy_above_hull_meV_per_atom": 28, "magnetic_order": "none"}, "run_times": {"this_property": ["Our DFT code, r²SCAN single point with Bader charges (4 atoms, 3,520 k-points): 35 s on 4 vCPUs (AMD EPYC)."]}}